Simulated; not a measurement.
{"material": "amorphous SiO₂/largely crystalline HfO₂ with an oxide layer of 50% Dy and 50% Hg", "family": "dipole layers between amorphous silica and largely crystalline hafnia", "design": {"dopant": "Hg", "codopant": "Dy", "share": 50}, "added_cations_1e14_per_cm2": {"Dy": 3.63, "Hg": 3.63}, "method": "Learned potentials made this structure. NEP89 quenched the two films, and PET-MAD relaxed them, and then, with every mass set to 25 u, melted the middle of the stack at 5000 K, held it at 3200 K for 4.5 ps, cooled it to 1400 K in 9 ps and then to 100 K, and relaxed it. r²SCAN in our DFT code at 500 eV (PAW, Γ point, dipole correction) then relaxed it for up to 12 steps, towards 0.12 eV/Å. Atoms tagged 0 stayed where the potentials put them, and those tagged 2 moved as one body. The undoped stacks' and crystalline oxides' values were calculated beforehand in our DFT code, with the same PAW files. A threshold shift is the vacuum step of a blank, which is the same stack with a layer of HfO₂, less this stack's. The learned potential is poor for open 4f shells, so it melted Y in place of Dy, and only the DFT relaxation tells the two apart. There Dy is trivalent, with its 4f electrons held in the core, so their levels are left out of the gap.", "check_against_measurements": "This method missed its check: for six elements, differences between mean shifts were 0.32 V off, where 0.25 was allowed and predicting no change gives 0.44. That supports a large change's direction, and not its size. The other quantities are unchecked. Measured with Dy alone, in other stacks: about −0.25 V from a 1 nm cap, of which an unknown share reached the interface (Van Elshocht et al., Journal of Vacuum Science and Technology B 27, 209, 2009). No measured shift was compared for Hg.", "limits": "There is no silicon channel, gate metal or fixed charge, and the layer was put at the interface by hand. The potentials have no explicit long-range electrostatics. PET-MAD's energies favour large dipoles more than r²SCAN's do, so it probably exaggerates differences between layers. The slab's free faces can set its gap. The melt's height is fixed by an assumed volume for each oxide, which the added thickness mostly repeats.", "note": "This is one small glass. Its step scatters from glass to glass by 0.6 to 1.2 V, depending on the layer, so only the mean of many is a prediction. A state's shares are as our DFT code divides it among the atoms, and another division would give other shares.", "caution": "Some of these results are doubtful; see the notes after them.", "zero_of_the_shifts": "The blank only adds HfO₂ to HfO₂, which should shift nothing, yet its vacuum step lies 0.26 ± 0.05 V from that of the stack with no layer, for an unknown cause. So the zero of these shifts is unsure by about that much, and those from the blank were mostly more negative than the measured ones.", "r2SCAN": {"vacuum_step_hafnia_less_silica_eV": -0.502, "slab_gap_eV": 1.796, "highest_filled_state_shares": {"Si": 0.0, "O": 0.96, "Hf": 0.04, "Dy": 0.0, "Hg": 0.0}, "lowest_empty_state_shares": {"Si": 0.01, "O": 0.5, "Hf": 0.04, "Dy": 0.01, "Hg": 0.44}, "threshold_shift_V": -1.59, "largest_force_left_eV_per_angstrom": 0.365, "dopants": {"Dy": {"effective_coordination_number": 5.59, "oxygen_bond_angstrom": 2.273, "share_of_its_oxygens_on_Si": 0.42, "share_of_its_oxygens_on_Hf": 0.71}, "Hg": {"effective_coordination_number": 3.01, "oxygen_bond_angstrom": 2.179, "share_of_its_oxygens_on_Si": 0.1, "share_of_its_oxygens_on_Hf": 0.7}}, "Si_O_Si_bridges": 41, "oxygens_on_one_Si": 14, "O_O_bonds": 0}, "structure_from_the_learned_potentials": {"cell_angstrom": [10.5, 10.5, 29.0], "elements": "Si O Si Si Si O O O O Si O O Si O O O O O Si O O Si O O Si Si O Si O Si O O O O Si O O Si O Si O O O Si Si O Si Si Si O Si O O O Si O O O O O O O O Si O O O O O Si O O O Hf Hf Hf Hf Hf Hf O Hf O Hf O O O O O Hf Hf O O O O Hf O O O Hf O O O O O Hf O O O O Hf Hf Hf Hf O O O O O O O O Hf O Hf O O O Hf O O O O Hf O O O O Hf O Hf O O Hf O Dy O O O O O O O Hg O Dy Hg Dy O Hg Dy Hg O", "tags": "111101100011101111100011001001100010010001111001001111000110010000110111121221211111212122211222211112121211212212112211112112211122112222221222111111111111111111", "positions_angstrom": [[2.2, 9.912, 17.397], [9.425, 10.087, 11.376], [5.899, 7.945, 11.384], [2.203, 7.127, 9.359], [8.864, 7.868, 6.278], [9.966, 2.15, 11.808], [1.687, 5.789, 10.13], [5.533, 2.681, 6.615], [7.373, 4.471, 5.975], [2.384, 2.802, 8.831], [4.351, 8.395, 11.496], [9.382, 4.103, 10.223], [5.036, 5.083, 11.759], [10.433, 10.126, 8.506], [3.261, 10.042, 9.831], [8.721, 1.371, 9.633], [9.28, 7.63, 10.252], [1.921, 8.153, 10.6], [8.009, 7.39, 9.348], [9.747, 3.645, 5.326], [7.304, 3.575, 8.419], [9.928, 2.061, 5.706], [5.88, 6.462, 12.083], [2.292, 9.818, 12.479], [4.35, 5.27, 8.735], [6.373, 3.944, 7.126], [0.984, 4.19, 11.98], [0.784, 9.171, 7.494], [3.167, 4.187, 8.616], [1.823, 5.561, 11.758], [1.256, 6.697, 12.69], [6.188, 0.344, 5.596], [8.029, 0.079, 7.442], [1.421, 7.861, 8.179], [0.115, 3.334, 10.924], [2.064, 2.247, 7.367], [4.922, 0.519, 7.949], [6.207, 0.215, 12.009], [10.311, 8.581, 6.357], [8.949, 4.845, 6.108], [3.718, 6.763, 8.814], [1.168, 0.652, 17.807], [7.567, 3.926, 14.708], [8.5, 4.539, 8.959], [4.376, 0.645, 9.461], [1.906, 10.106, 6.811], [2.13, 1.106, 6.234], [8.942, 1.041, 11.21], [5.07, 1.144, 6.449], [5.334, 5.141, 7.466], [9.423, 0.299, 15.006], [10.313, 9.958, 13.879], [3.564, 2.014, 9.63], [7.652, 5.817, 9.371], [7.746, 10.481, 5.836], [3.649, 1.097, 5.65], [9.071, 6.394, 5.603], [5.077, 4.921, 10.155], [5.482, 3.813, 12.66], [9.815, 1.931, 7.335], [0.899, 1.515, 5.236], [5.55, 0.443, 10.546], [9.45, 4.824, 7.665], [9.256, 0.728, 8.274], [8.181, 7.773, 7.763], [7.981, 8.925, 5.396], [3.409, 5.202, 12.209], [7.475, 1.305, 11.961], [8.751, 1.072, 5.119], [2.995, 9.204, 11.187], [6.574, 7.997, 9.922], [1.066, 2.801, 9.73], [1.803, 6.402, 20.196], [7.178, 9.323, 23.452], [3.584, 5.514, 19.779], [8.928, 6.739, 22.353], [5.425, 1.487, 22.35], [3.798, 1.422, 19.427], [5.425, 6.736, 22.354], [0.704, 3.316, 18.789], [8.21, 4.111, 16.525], [8.492, 4.112, 19.503], [1.691, 0.344, 14.135], [4.661, 5.066, 15.515], [1.924, 0.118, 23.822], [3.593, 10.103, 18.234], [0.18, 5.33, 21.874], [6.757, 0.595, 17.872], [0.177, 9.326, 23.453], [1.925, 6.737, 22.358], [0.173, 0.079, 21.869], [6.262, 8.986, 15.94], [1.358, 9.274, 19.969], [3.674, 0.074, 21.866], [0.177, 4.073, 23.455], [7.177, 2.6, 22.063], [1.924, 2.924, 23.878], [6.745, 7.985, 18.407], [10.351, 4.81, 19.742], [9.004, 9.704, 16.116], [9.213, 6.715, 20.204], [8.928, 8.174, 23.88], [8.972, 1.363, 20.157], [5.425, 0.116, 23.823], [7.508, 2.242, 19.03], [0.177, 7.856, 22.063], [6.667, 9.146, 12.215], [9.459, 9.338, 18.881], [8.924, 0.116, 23.827], [6.689, 2.422, 13.867], [8.927, 1.488, 22.352], [3.677, 9.323, 23.451], [0.339, 7.818, 19.154], [1.926, 8.177, 23.881], [3.783, 5.816, 17.806], [5.197, 2.423, 15.242], [7.178, 0.073, 21.867], [3.675, 7.849, 22.065], [5.293, 6.363, 20.217], [10.147, 4.182, 16.023], [0.172, 6.006, 18.217], [7.786, 9.439, 17.707], [0.176, 2.607, 22.06], [0.659, 2.74, 16.892], [6.399, 3.676, 17.827], [7.177, 7.85, 22.064], [8.923, 5.365, 23.824], [4.429, 3.823, 17.171], [4.188, 1.863, 17.541], [3.742, 3.611, 19.24], [5.426, 2.924, 23.877], [3.672, 5.322, 21.871], [0.287, 0.391, 19.721], [5.616, 1.653, 20.152], [7.174, 5.324, 21.869], [3.675, 2.6, 22.063], [5.424, 5.365, 23.827], [3.675, 4.072, 23.454], [8.928, 2.924, 23.88], [1.923, 1.489, 22.349], [8.835, 2.365, 17.465], [5.426, 8.175, 23.878], [7.176, 4.071, 23.452], [1.926, 5.366, 23.834], [5.006, 0.362, 16.271], [1.956, 1.453, 20.278], [8.975, 7.185, 13.534], [8.091, 1.109, 14.567], [1.451, 8.475, 17.462], [7.795, 5.945, 17.088], [2.48, 3.426, 16.243], [5.419, 0.735, 13.288], [5.646, 6.778, 16.57], [0.191, 1.292, 15.4], [3.556, 3.662, 14.17], [2.025, 6.204, 16.434], [10.26, 8.29, 12.046], [2.726, 10.212, 15.803], [7.569, 8.085, 14.627], [7.284, 6.067, 19.326], [0.006, 6.419, 14.864], [2.375, 2.012, 13.614]]}, "structure_after_r2SCAN": {"cell_angstrom": [10.5, 10.5, 29.0], "elements": "Si O Si Si Si O O O O Si O O Si O O O O O Si O O Si O O Si Si O Si O Si O O O O Si O O Si O Si O O O Si Si O Si Si Si O Si O O O Si O O O O O O O O Si O O O O O Si O O O Hf Hf Hf Hf Hf Hf O Hf O Hf O O O O O Hf Hf O O O O Hf O O O Hf O O O O O Hf O O O O Hf Hf Hf Hf O O O O O O O O Hf O Hf O O O Hf O O O O Hf O O O O Hf O Hf O O Hf O Dy O O O O O O O Hg O Dy Hg Dy O Hg Dy Hg O", "tags": "111101100011101111100011001001100010010001111001001111000110010000110111121221211111212122211222211112121211212212112211112112211122112222221222111111111111111111", "positions_angstrom": [[2.549, 10.19, 17.261], [9.09, 10.038, 11.493], [5.981, 8.025, 11.373], [2.206, 7.127, 9.35], [8.864, 7.868, 6.278], [9.991, 2.082, 11.786], [1.69, 5.803, 10.143], [5.533, 2.681, 6.615], [7.373, 4.471, 5.975], [2.384, 2.802, 8.831], [4.398, 8.305, 11.276], [9.371, 4.059, 10.236], [5.126, 5.191, 11.703], [10.433, 10.126, 8.506], [3.254, 10.014, 9.695], [8.728, 1.354, 9.637], [9.473, 7.672, 10.185], [1.948, 8.165, 10.608], [8.149, 7.42, 9.36], [9.747, 3.645, 5.326], [7.304, 3.575, 8.419], [9.928, 2.061, 5.706], [5.978, 6.54, 12.064], [2.521, 9.906, 12.382], [4.35, 5.27, 8.735], [6.373, 3.944, 7.126], [1.001, 4.173, 11.961], [0.784, 9.171, 7.494], [3.167, 4.187, 8.616], [1.853, 5.549, 11.758], [1.27, 6.649, 12.739], [6.188, 0.344, 5.596], [8.029, 0.079, 7.442], [1.421, 7.861, 8.179], [0.12, 3.298, 10.916], [2.064, 2.247, 7.367], [4.922, 0.519, 7.949], [6.154, 0.342, 12.106], [10.311, 8.581, 6.357], [8.949, 4.845, 6.108], [3.718, 6.763, 8.814], [1.504, 0.963, 17.632], [7.88, 4.159, 14.546], [8.506, 4.539, 8.965], [4.357, 0.658, 9.45], [1.906, 10.106, 6.811], [2.13, 1.106, 6.234], [8.864, 1.044, 11.219], [5.07, 1.144, 6.449], [5.334, 5.141, 7.466], [9.721, 0.542, 14.786], [10.609, 10.178, 13.682], [3.548, 2.018, 9.647], [7.74, 5.854, 9.439], [7.746, 10.481, 5.836], [3.649, 1.097, 5.65], [9.071, 6.394, 5.603], [5.135, 4.964, 10.121], [5.645, 3.946, 12.593], [9.815, 1.931, 7.335], [0.899, 1.515, 5.236], [5.399, 0.479, 10.676], [9.45, 4.824, 7.665], [9.256, 0.728, 8.274], [8.181, 7.773, 7.763], [7.981, 8.925, 5.396], [3.481, 5.265, 12.165], [7.392, 1.461, 11.89], [8.751, 1.072, 5.119], [3.095, 9.206, 11.077], [6.792, 8.118, 9.998], [1.06, 2.78, 9.719], [2.133, 6.712, 19.966], [7.554, 9.688, 23.283], [3.974, 5.848, 19.639], [9.304, 7.104, 22.184], [5.802, 1.852, 22.181], [4.128, 1.768, 19.273], [5.802, 7.101, 22.185], [1.097, 3.777, 18.562], [8.401, 4.346, 16.424], [8.85, 4.432, 19.32], [2.003, 0.537, 14.008], [4.99, 5.349, 15.38], [2.301, 0.483, 23.652], [3.946, 10.422, 18.078], [0.557, 5.695, 21.705], [7.118, 0.989, 17.731], [0.554, 9.69, 23.284], [2.302, 7.102, 22.188], [0.55, 0.444, 21.7], [6.551, 9.298, 15.857], [1.778, 9.629, 19.791], [4.051, 0.44, 21.697], [0.553, 4.438, 23.286], [7.554, 2.965, 21.894], [2.301, 3.289, 23.709], [7.236, 8.34, 18.269], [10.675, 5.162, 19.622], [9.314, 9.985, 15.941], [9.619, 7.036, 20.001], [9.304, 8.539, 23.711], [9.344, 1.713, 19.991], [5.802, 0.48, 23.654], [7.787, 2.528, 19.019], [0.554, 8.221, 21.894], [6.514, 9.256, 12.323], [9.865, 9.706, 18.753], [9.301, 0.481, 23.658], [6.926, 2.663, 13.77], [9.304, 1.853, 22.183], [4.053, 9.688, 23.282], [0.734, 8.182, 19.036], [2.303, 8.542, 23.712], [4.169, 6.112, 17.66], [5.52, 2.755, 15.2], [7.555, 0.438, 21.698], [4.052, 8.214, 21.896], [5.664, 6.726, 20.035], [10.427, 4.47, 15.8], [0.399, 6.404, 17.964], [8.177, 9.834, 17.599], [0.552, 2.972, 21.891], [0.835, 2.899, 16.81], [6.756, 3.868, 17.675], [7.554, 8.215, 21.894], [9.3, 5.73, 23.655], [4.817, 4.134, 17.052], [4.3, 2.214, 17.343], [4.179, 3.944, 19.112], [5.803, 3.288, 23.708], [4.049, 5.688, 21.702], [0.647, 0.716, 19.613], [5.985, 2.023, 19.975], [7.55, 5.689, 21.7], [4.052, 2.965, 21.894], [5.801, 5.73, 23.658], [4.052, 4.437, 23.285], [9.304, 3.289, 23.711], [2.3, 1.854, 22.18], [9.311, 2.681, 17.312], [5.803, 8.54, 23.708], [7.553, 4.436, 23.283], [2.303, 5.732, 23.664], [5.28, 0.676, 16.116], [2.298, 1.832, 20.085], [9.143, 7.411, 13.359], [8.392, 1.363, 14.365], [1.824, 8.736, 17.312], [8.031, 6.166, 16.913], [2.665, 3.926, 16.052], [5.55, 0.91, 13.467], [5.817, 7.192, 16.337], [0.496, 1.528, 15.193], [3.804, 3.877, 14.112], [2.027, 5.983, 16.691], [10.456, 8.483, 11.939], [3.051, 10.472, 15.664], [7.822, 8.396, 14.517], [7.635, 6.433, 19.17], [-0.388, 5.956, 14.41], [2.714, 2.18, 13.477]]}, "notes_on_the_results": {"known_limit": "Where our DFT code holds a lanthanide's 4f shell in the core, it uses pslibrary's PAW files with an added f projector. That projector was set by agreement with VASP, so a repeat in VASP isn't wholly independent. "}, "run_times": ["melt and quench of 2 cells with the learned potential PET-MAD, 64 runs (162 atoms): 2,277 to 5,205 s each on 4 vCPUs (AMD EPYC, Intel Xeon).", "r²SCAN relaxation in our DFT code, 122 runs (162 atoms): 187 to 1,549 s each on 16 vCPUs (AMD EPYC, Intel Xeon).", "HSE06 single point in our DFT code, 3 runs (162 atoms): 560 to 1,473 s each on 16 vCPUs (AMD EPYC, Intel Xeon)."]}